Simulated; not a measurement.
{"material": "amorphous SiO₂/largely crystalline HfO₂ with an oxide layer of 75% La and 25% Mg", "family": "dipole layers between amorphous silica and largely crystalline hafnia", "design": {"dopant": "La", "codopant": "Mg", "share": 25}, "added_cations_1e14_per_cm2": {"La": 5.44, "Mg": 1.81}, "method": "Learned potentials made this structure. NEP89 quenched the two films, and PET-MAD relaxed them, and then, with every mass set to 25 u, melted the middle of the stack at 5000 K, held it at 3200 K for 4.5 ps, cooled it to 1400 K in 9 ps and then to 100 K, and relaxed it. r²SCAN at 500 eV (PAW, Γ point, dipole correction) then relaxed it for up to 12 steps, towards 0.12 eV/Å. Atoms tagged 0 stayed where the potentials put them, and those tagged 2 moved as one body. The undoped stacks' and crystalline oxides' values were calculated beforehand in the DFT code, with the same PAW files. A threshold shift is the vacuum step of a blank, which is the same stack with a layer of HfO₂, less this stack's.", "check_against_measurements": "This method missed its check: for six elements, differences between mean shifts were 0.32 V off, where 0.25 was allowed and predicting no change gives 0.44. That supports a large change's direction, and not its size. The other quantities are unchecked.", "limits": "There is no silicon channel, gate metal or fixed charge, and the layer was put at the interface by hand. The potentials have no explicit long-range electrostatics. PET-MAD's energies favour large dipoles more than r²SCAN's do, so it probably exaggerates differences between layers. The slab's free faces can set its gap. The melt's height is fixed by an assumed volume for each oxide, which the added thickness mostly repeats.", "note": "This is one small glass. Its step scatters from glass to glass by 0.6 to 1.2 V, depending on the layer, so only the mean of many is a prediction. A state's shares are as the DFT code divides it among the atoms, and another division would give other shares.", "zero_of_the_shifts": "The blank only adds HfO₂ to HfO₂, which should shift nothing, yet its vacuum step lies 0.26 ± 0.05 V from that of the stack with no layer, for an unknown cause. So the zero of these shifts is unsure by about that much, and those from the blank were mostly more negative than the measured ones.", "threshold_shift_of_all_cells_V": {"mean": -0.544, "standard_error": 0.069, "cells": 126, "mean_from_the_stack_with_no_layer": -0.279}, "r2SCAN": {"vacuum_step_hafnia_less_silica_eV": -0.948, "slab_gap_eV": 4.165, "highest_filled_state_shares": {"Si": 0.02, "O": 0.93, "Hf": 0.01, "La": 0.05, "Mg": 0.0}, "lowest_empty_state_shares": {"Si": 0.03, "O": 0.49, "Hf": 0.1, "La": 0.34, "Mg": 0.03}, "threshold_shift_V": -0.679, "largest_force_left_eV_per_angstrom": 0.118, "dopants": {"La": {"effective_coordination_number": 4.56, "oxygen_bond_angstrom": 2.371, "share_of_its_oxygens_on_Si": 0.4, "share_of_its_oxygens_on_Hf": 0.5}, "Mg": {"effective_coordination_number": 4.87, "oxygen_bond_angstrom": 2.081, "share_of_its_oxygens_on_Si": 0.33, "share_of_its_oxygens_on_Hf": 0.67}}, "Si_O_Si_bridges": 44, "oxygens_on_one_Si": 8, "O_O_bonds": 0}, "structure_from_the_learned_potentials": {"cell_angstrom": [10.5, 10.5, 29.0], "elements": "Si Si O O Si O O Si O Si Si Si O O O O Si Si O O O O Si O O O O O Si O Si O O O O O Si O Si O Si O O O O O O O O O Si O Si Si Si Si O Si O O O O O Si Si O O O O O O Si O O O O O O Hf O O O O O Hf O O Hf O Hf O O Hf O O O Hf Hf O Hf Hf O O Hf O O O O Hf Hf O Hf Hf Hf O O O O Hf O O O O O O O Hf O Hf Hf O O Hf O O O O Hf Hf Hf O Hf O O O O La O La La Mg O O La O O O O La La Mg O O", "tags": "1001111011100101110100101010010110101001110001111110100011100001001110101122122121122222211111211212222112122221212111122211111121222121212111221111111111111111111", "positions_angstrom": [[7.976, 6.395, 13.96], [10.06, 7.42, 6.318], [2.42, 7.739, 7.456], [3.447, 7.999, 9.769], [0.202, 1.111, 13.001], [0.708, 3.41, 9.566], [5.825, 6.208, 9.257], [6.4, 3.985, 6.864], [5.134, 10.074, 10.116], [2.101, 3.224, 13.621], [6.412, 1.079, 12.496], [7.18, 6.887, 6.011], [9.618, 8.591, 7.37], [1.044, 4.036, 14.537], [2.889, 2.609, 8.38], [0.727, 9.522, 9.968], [0.575, 3.542, 11.181], [7.176, 5.228, 9.384], [6.654, 5.325, 5.922], [10.263, 4.936, 11.482], [2.307, 5.9, 5.66], [6.117, 7.909, 5.281], [5.109, 5.45, 10.549], [0.992, 3.598, 6.854], [4.048, 4.346, 10.036], [8.722, 7.001, 5.452], [9.915, 7.68, 11.266], [6.251, 1.048, 8.428], [8.091, 9.01, 7.734], [6.413, 6.521, 14.408], [3.432, 8.661, 8.306], [2.628, 0.629, 10.602], [1.704, 1.592, 13.557], [0.709, 1.144, 8.302], [6.508, 4.586, 10.793], [4.889, 4.062, 7.434], [9.268, 6.191, 11.214], [2.571, 5.163, 8.135], [4.986, 8.916, 5.906], [3.534, 3.512, 14.339], [1.664, 0.176, 9.308], [0.464, 9.985, 12.534], [0.806, 8.001, 5.414], [0.138, 6.085, 7.078], [6.625, 2.439, 6.283], [6.714, 10.18, 13.226], [7.131, 1.015, 10.988], [8.153, 6.204, 12.382], [10.381, 2.157, 11.761], [8.558, 5.962, 9.775], [3.418, 7.809, 11.358], [2.778, 10.134, 8.299], [0.588, 8.773, 11.406], [1.266, 2.675, 8.189], [3.678, 4.028, 8.5], [6.469, 0.862, 6.803], [4.356, 6.477, 11.617], [4.061, 0.098, 11.229], [6.785, 2.332, 13.42], [7.447, 4.266, 8.063], [7.717, 10.283, 6.747], [4.834, 8.659, 7.512], [3.55, 8.438, 5.219], [6.611, 0.154, 9.724], [1.484, 5.181, 6.909], [7.299, 7.582, 7.497], [1.952, 3.703, 12.049], [7.699, 9.522, 9.24], [9.648, 1.128, 14.185], [5.354, 0.035, 5.878], [3.866, 9.195, 12.109], [2.321, 7.546, 5.841], [4.076, 10.427, 14.92], [7.778, 0.738, 20.09], [3.599, 4.21, 23.73], [6.044, 7.704, 23.777], [7.925, 9.55, 18.164], [6.364, 5.952, 21.965], [7.481, 0.704, 22.245], [2.659, 2.622, 18.08], [3.643, 5.949, 21.769], [0.005, 5.707, 17.861], [2.468, 7.607, 20.063], [8.898, 9.452, 21.768], [7.482, 4.203, 22.251], [8.852, 7.704, 23.726], [3.598, 0.705, 23.72], [2.233, 7.701, 22.247], [6.04, 0.7, 23.77], [1.253, 4.158, 18.548], [2.508, 0.746, 19.998], [7.751, 4.159, 20.109], [9.229, 9.53, 19.673], [6.227, 4.191, 16.327], [8.846, 0.706, 23.722], [5.041, 0.659, 19.856], [1.264, 7.728, 18.263], [10.146, 5.952, 23.354], [10.262, 7.657, 19.632], [2.233, 4.203, 22.251], [4.898, 9.45, 23.349], [6.363, 2.454, 21.963], [1.118, 9.453, 21.967], [6.447, 4.104, 18.394], [0.767, 7.874, 16.247], [6.043, 4.199, 23.781], [2.531, 5.887, 17.981], [8.892, 2.457, 21.769], [4.895, 5.95, 23.357], [2.23, 0.704, 22.25], [3.642, 2.46, 21.771], [9.142, 5.885, 19.642], [7.484, 7.702, 22.251], [3.917, 2.411, 19.68], [1.114, 5.951, 21.96], [10.314, 0.73, 19.85], [3.696, 7.612, 15.06], [7.779, 7.67, 20.081], [9.16, 2.433, 19.639], [8.85, 4.21, 23.727], [3.646, 9.45, 21.765], [1.113, 2.452, 21.96], [0.101, 2.507, 18.05], [5.0, 7.696, 19.921], [2.489, 4.24, 20.133], [1.923, 0.712, 16.348], [1.287, 0.72, 18.237], [7.261, 7.796, 16.57], [10.145, 9.451, 23.356], [3.878, 6.002, 19.593], [0.794, 7.7, 23.777], [0.789, 0.704, 23.778], [4.895, 2.452, 23.356], [5.272, 6.091, 17.933], [0.793, 4.2, 23.777], [7.802, 5.768, 18.149], [3.602, 7.703, 23.719], [3.913, 9.437, 19.642], [10.144, 2.453, 23.354], [6.522, 7.766, 18.466], [4.98, 4.237, 19.797], [6.535, 0.667, 18.33], [6.369, 9.451, 21.957], [8.892, 5.954, 21.768], [10.298, 4.203, 19.961], [6.497, 0.79, 16.261], [0.137, 5.856, 15.415], [8.488, 5.067, 14.855], [4.075, 1.818, 15.988], [2.124, 9.452, 14.877], [9.097, 8.686, 16.509], [4.77, 1.201, 12.144], [10.467, 9.561, 17.935], [5.856, 9.056, 14.937], [2.53, 9.343, 18.173], [8.993, 7.527, 14.585], [7.83, 2.473, 18.078], [1.851, 7.782, 11.848], [4.344, 5.616, 15.486], [7.97, 2.406, 15.268], [7.28, 5.854, 16.268], [5.264, 2.368, 18.101], [5.337, 9.413, 18.058]]}, "structure_after_r2SCAN": {"cell_angstrom": [10.5, 10.5, 29.0], "elements": "Si Si O O Si O O Si O Si Si Si O O O O Si Si O O O O Si O O O O O Si O Si O O O O O Si O Si O Si O O O O O O O O O Si O Si Si Si Si O Si O O O O O Si Si O O O O O O Si O O O O O O Hf O O O O O Hf O O Hf O Hf O O Hf O O O Hf Hf O Hf Hf O O Hf O O O O Hf Hf O Hf Hf Hf O O O O Hf O O O O O O O Hf O Hf Hf O O Hf O O O O Hf Hf Hf O Hf O O O O La O La La Mg O O La O O O O La La Mg O O", "tags": "1001111011100101110100101010010110101001110001111110100011100001001110101122122121122222211111211212222112122221212111122211111121222121212111221111111111111111111", "positions_angstrom": [[7.95, 6.271, 13.826], [10.06, 7.42, 6.318], [2.42, 7.739, 7.456], [3.466, 7.952, 9.74], [0.233, 1.003, 12.906], [0.692, 3.422, 9.543], [5.86, 6.205, 9.26], [6.4, 3.985, 6.864], [5.114, 10.048, 10.084], [2.167, 3.076, 13.526], [6.388, 1.011, 12.456], [7.18, 6.887, 6.011], [9.618, 8.591, 7.37], [1.186, 3.856, 14.546], [2.889, 2.609, 8.38], [0.733, 9.45, 9.899], [0.559, 3.484, 11.158], [7.193, 5.206, 9.381], [6.654, 5.325, 5.922], [10.242, 4.865, 11.515], [2.307, 5.9, 5.66], [6.117, 7.909, 5.281], [5.143, 5.427, 10.537], [0.992, 3.598, 6.854], [4.059, 4.348, 10.026], [8.722, 7.001, 5.452], [9.922, 7.603, 11.21], [6.251, 1.048, 8.428], [8.091, 9.01, 7.734], [6.392, 6.356, 14.282], [3.432, 8.661, 8.306], [2.596, 0.598, 10.591], [1.741, 1.468, 13.43], [0.709, 1.144, 8.302], [6.522, 4.533, 10.761], [4.889, 4.062, 7.434], [9.272, 6.122, 11.159], [2.571, 5.163, 8.135], [4.986, 8.916, 5.906], [3.63, 3.338, 14.162], [1.644, 0.153, 9.293], [0.478, 9.88, 12.454], [0.806, 8.001, 5.414], [0.138, 6.085, 7.078], [6.625, 2.439, 6.283], [6.708, 10.084, 13.112], [7.11, 1.017, 10.955], [8.084, 6.148, 12.24], [10.396, 2.064, 11.679], [8.614, 5.891, 9.701], [3.428, 7.755, 11.324], [2.778, 10.134, 8.299], [0.599, 8.685, 11.326], [1.266, 2.675, 8.189], [3.678, 4.028, 8.5], [6.469, 0.862, 6.803], [4.393, 6.452, 11.599], [4.034, 0.06, 11.2], [6.735, 2.25, 13.398], [7.447, 4.266, 8.063], [7.717, 10.283, 6.747], [4.834, 8.659, 7.512], [3.55, 8.438, 5.219], [6.594, 0.136, 9.714], [1.484, 5.181, 6.909], [7.299, 7.582, 7.497], [1.949, 3.637, 11.997], [7.69, 9.51, 9.235], [9.675, 1.013, 14.077], [5.354, 0.035, 5.878], [3.83, 9.154, 12.068], [2.321, 7.546, 5.841], [4.107, 10.241, 14.786], [7.817, 0.503, 19.891], [3.639, 3.96, 23.522], [6.084, 7.455, 23.57], [7.967, 9.317, 17.977], [6.404, 5.703, 21.757], [7.521, 0.455, 22.037], [2.709, 2.405, 17.877], [3.683, 5.7, 21.561], [0.056, 5.515, 17.679], [2.497, 7.354, 19.842], [8.938, 9.202, 21.56], [7.522, 3.954, 22.043], [8.892, 7.455, 23.518], [3.638, 0.456, 23.512], [2.272, 7.452, 22.039], [6.079, 0.45, 23.562], [1.29, 3.921, 18.33], [2.548, 0.5, 19.789], [7.793, 3.909, 19.91], [9.272, 9.3, 19.481], [6.233, 3.937, 16.165], [8.886, 0.457, 23.514], [5.072, 0.407, 19.668], [1.289, 7.489, 18.066], [10.186, 5.703, 23.146], [10.3, 7.432, 19.44], [2.273, 3.954, 22.044], [4.937, 9.201, 23.141], [6.403, 2.205, 21.755], [1.158, 9.204, 21.759], [6.484, 3.86, 18.231], [0.757, 7.675, 16.052], [6.083, 3.95, 23.573], [2.592, 5.639, 17.733], [8.931, 2.208, 21.561], [4.935, 5.701, 23.149], [2.269, 0.455, 22.042], [3.682, 2.211, 21.563], [9.187, 5.654, 19.435], [7.524, 7.452, 22.043], [3.945, 2.174, 19.483], [1.154, 5.702, 21.752], [10.353, 0.496, 19.671], [3.664, 7.419, 14.88], [7.823, 7.425, 19.885], [9.21, 2.199, 19.441], [8.89, 3.96, 23.519], [3.686, 9.2, 21.557], [1.152, 2.203, 21.752], [0.141, 2.266, 17.862], [5.033, 7.455, 19.734], [2.517, 4.005, 19.916], [1.935, 0.522, 16.167], [1.318, 0.486, 18.041], [7.298, 7.564, 16.407], [10.185, 9.202, 23.148], [3.912, 5.763, 19.387], [0.834, 7.451, 23.569], [0.828, 0.455, 23.571], [4.934, 2.203, 23.148], [5.32, 5.861, 17.747], [0.833, 3.951, 23.569], [7.845, 5.514, 17.952], [3.642, 7.454, 23.511], [3.943, 9.193, 19.43], [10.184, 2.204, 23.146], [6.559, 7.533, 18.294], [5.012, 4.007, 19.609], [6.568, 0.417, 18.162], [6.408, 9.202, 21.749], [8.932, 5.705, 21.561], [10.34, 3.972, 19.742], [6.541, 0.549, 16.1], [0.128, 5.67, 15.232], [8.486, 4.924, 14.674], [4.145, 1.646, 15.805], [2.149, 9.256, 14.737], [9.134, 8.466, 16.309], [4.746, 1.153, 12.116], [10.51, 9.336, 17.756], [5.888, 8.887, 14.809], [2.573, 9.094, 17.946], [8.99, 7.401, 14.405], [7.872, 2.237, 17.882], [1.852, 7.686, 11.779], [4.282, 5.431, 15.382], [7.998, 2.239, 15.191], [7.234, 5.631, 16.098], [5.315, 2.123, 17.942], [5.375, 9.17, 17.863]]}, "run_times": ["melt and quench of 2 cells with the learned potential PET-MAD, 64 runs (163 atoms): 2,056 to 5,463 s each on 4 vCPUs (AMD EPYC, Intel Xeon).", "r²SCAN relaxation, 126 runs (163 atoms): 130 to 1,142 s each on 16 vCPUs (AMD EPYC, Intel Xeon).", "HSE06 single point, 4 runs (163 atoms): 418 to 1,018 s each on 16 vCPUs (AMD EPYC, Intel Xeon)."]}